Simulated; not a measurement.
{"guest": "O", "face": "TaSi₂(10-12)", "about": "O on the face and between the atoms under it. That bears on whether it gathers at the face of a growing film of TaSi2, or is buried in it. The face was cut from the crystal with a = 4.80, c = 6.59 Å, with Si outermost.", "coverage": "5 O atoms in the cell, or 4.9 on each nm². One goes under the face while the others stay on their sites.", "method": "Plane-wave PAW DFT in VASP 6.6.1, with its usual datasets at 450 eV. rev-vdW-DF2 made the structures, from the proposals of the learned potential PET-MAD. RPBE, BEEF-vdW and r²SCAN+rVV10 are single points on those, with all lengths scaled to each one's own lattice. The face is an ideal one, in a small cell with no other defect, and energies are electronic unless they say otherwise. The slab is Ta24Si52, 10.2 Å thick with its lowest 24 atoms held, in a cell of 1.02 nm² by 23.9 Å. Its k-mesh is 2×2 shifted for structures and 4×3 shifted for energies, which are extrapolated from a Gaussian smearing of 0.2 eV, and have a dipole correction. The slab's runs have no spin, and each state was tested for a magnet from one start in rev-vdW-DF2. As the clean slab relaxed, an atom moved by 0.37 Å from the ideal cut. Against rev-vdW-DF2's, lengths are +0.6% in RPBE, +0.0% in BEEF-vdW, -0.5% in r²SCAN+rVV10. A depth is measured from the surface that a ball of radius 4 Å traces as it rolls over the film's nuclei. An atom is on the face where that is negative, shallow down to 2.15 Å, and deep from there to 4.3 Å.", "search": "PET-MAD relaxed 64 layers on the lone atom's sites, and DFT 3 of them. The layer is the lowest whose atoms all stay apart and on the face. It was then lowered by 2 moves of a single atom each to a better site on the face. The atom that goes under is PET-MAD's most weakly bound, among those whose removal moves no other by over 0.9 Å, if there are any. PET-MAD relaxed 480 starts of that atom, on the face and under it, and found 170 minima that leave the other atoms on their sites. DFT relaxed the lowest few of each zone. A zone's state is the lowest that ended there. Any structure in which whole planes of the film had slid was set aside, even if lower, since these values are for the unfaulted film. PET-MAD then tried 93 bands between near minima, and 48 pushes of the atom. A top is the highest saddle that DFT converged on the lowest route that was found between two states, and was followed down on both sides. A route may begin at any site on the face whose depth is less than −0.8 Å, since moves along the face are taken to be easier. A lower state or route may exist, and a hop this near the face needn't have the bulk's barrier. Last, as a test, each buried state with a film atom over 0.6 Å off its clean site was shaken at random, by about 0.08 Å an atom, and relaxed again. One such shake can miss an unstable state.", "known_errors": ["Our check against measurements, mostly quoted ones, had only lone atoms in pure metals, with no halogen and only two on a lattice site. It added the interstitials' zero-point energies. For the deepest H's energy against the enthalpy of solution in the bulk, in 14 cases (H), rev-vdW-DF2 was off by a mean 0.11 eV (24% of their mean size), and by 21% in the changes between them, which met our mark. The first figure is 42% in RPBE, 52% in BEEF-vdW and 23% in r²SCAN+rVV10. For the face's state against the deepest, beside the enthalpy of segregation, in 15 cases (C, S, Si and H), rev-vdW-DF2 was off by a mean 0.29 eV (23% of their mean size), and by 56% in the changes between them, which missed our mark. The first figure is 25% in RPBE, 25% in BEEF-vdW and 30% in r²SCAN+rVV10. Those on a lattice site were off by 0.70 eV (50%) and 0.75 eV (79%), against measurements that we had marked beforehand as weak.", "For the barriers against measured ones, most of which are of diffusion in the bulk and were set beside the inner hop's, in 15 cases (C, H, N and O), rev-vdW-DF2 was off by a mean 0.24 eV (18% of their mean size), and by 34% in the changes between them, which missed our mark. The first figure is 17% in RPBE, 19% in BEEF-vdW and 19% in r²SCAN+rVV10.", "In random samples, the differences between a case's states and tops moved by a mean 0.01 eV (1% of their mean size) and at most 0.10 eV, in 174 cases, with two more k-points each way in rev-vdW-DF2. Lone atoms' formation energies then moved by a mean 0.01 eV (1% of their mean size) and at most 0.14 eV, in 171 cases. The Bader charges' grid wasn't tested.", "Our DFT code, a second code with its own datasets, differed on the energies between states and tops by a mean 0.02 eV (1% of their mean size) and at most 0.14 eV, in 122 cases, and in r²SCAN+rVV10 by a mean 0.02 eV (1% of their mean size) and at most 0.15 eV, in 122 cases. It didn't repeat the formation energies.", "On lattice sites, a larger slab moved those differences in rev-vdW-DF2 by a mean 0.11 eV (13% of their mean size) and at most 0.53 eV, in 18 cases, and the formation energies by a mean 0.09 eV (5% of their mean size) and at most 0.59 eV, in 20 cases.", "Between the atoms, a larger slab moved those differences in rev-vdW-DF2 by a mean 0.08 eV (4% of their mean size) and at most 0.37 eV, in 9 cases, and the formation energies by a mean 0.05 eV (4% of their mean size) and at most 0.20 eV, in 9 cases.", "With three times the starts, on the same potential, 1 of 119 states and 1 of 15 tops were new or over 0.05 eV lower."], "states": {"on the face": {"mean_formation_energy_eV": {"from": "H2O less H2, in the gas", "rev-vdW-DF2": -1.49, "RPBE": -1.04, "BEEF-vdW": -1.35, "r²SCAN+rVV10": -1.54, "range": "0.50 eV, 37% of their mean size", "signs": "agree"}, "in_rev-vdW-DF2": {"depth_Å": -0.61, "height_over_the_clean_face's_outermost_atoms_Å": -0.13, "nearest_neighbours_Å": {"Si": [1.72], "Ta": [2.14, 2.21]}, "nearest_other_guest_Å": 2.98, "bader_charge_e": -1.38, "largest_move_of_a_film_atom_Å": 0.89, "strain_energy_of_the_film_without_its_guests_on_the_structures_mesh_eV": 2.54, "wavenumbers_cm-1": "314 378 553", "it_and_its_neighbours_Å": "O 0.00 0.00 -0.13; Si 1.72 -0.12 -0.12; Ta -1.17 1.39 -1.26; Ta -0.01 -1.63 -1.63; O -1.27 2.94 0.34; O -4.73 -0.06 -0.20; O -3.21 1.45 1.32; O -2.55 -1.27 0.74"}}, "shallow": {"energy_over_that_on_the_face_eV": {"rev-vdW-DF2": 1.08, "RPBE": 1.01, "BEEF-vdW": 1.01, "r²SCAN+rVV10": 0.94, "range": "0.14 eV, 14% of their mean size", "signs": "agree"}, "in_rev-vdW-DF2": {"depth_Å": 0.25, "height_over_the_clean_face's_outermost_atoms_Å": -0.29, "nearest_neighbours_Å": {"Si": [1.67, 1.88], "Ta": [2.02]}, "nearest_other_guest_Å": 2.32, "bader_charge_e": -1.54, "largest_move_of_a_film_atom_Å": 1.27, "strain_energy_of_the_film_without_its_guests_on_the_structures_mesh_eV": 3.69, "wavenumbers_cm-1": "311 445 839", "it_and_its_neighbours_Å": "O 0.00 0.00 -0.29; Si -0.79 -0.87 0.89; Si -0.23 1.64 0.60; Ta 1.74 0.34 -1.26; O 1.50 1.81 0.33; O -2.21 -1.22 0.10; O -0.75 0.48 1.85; O 0.06 -2.22 1.20"}}, "deep": {"energy_over_that_on_the_face_eV": {"rev-vdW-DF2": 3.02, "RPBE": 3.07, "BEEF-vdW": 3.14, "r²SCAN+rVV10": 3.14, "range": "0.12 eV, 4% of their mean size", "signs": "agree"}, "in_rev-vdW-DF2": {"depth_Å": 2.86, "height_over_the_clean_face's_outermost_atoms_Å": -3.58, "nearest_neighbours_Å": {"Si": [1.72, 1.72], "Ta": [2.08]}, "nearest_other_guest_Å": 4.39, "bader_charge_e": -1.65, "largest_move_of_a_film_atom_Å": 0.92, "strain_energy_of_the_film_without_its_guests_on_the_structures_mesh_eV": 3.29, "wavenumbers_cm-1": "283 457 686", "it_and_its_neighbours_Å": "O 0.00 0.00 -3.58; Si -0.20 0.64 -2.00; Si 0.01 0.37 -5.25; Ta -0.09 -2.05 -3.23; O 1.06 4.09 0.39; O -2.42 1.11 -0.09; O -0.90 2.67 1.45; O -0.25 -0.07 0.97"}}}, "barriers": {"rates": "By transition-state theory for one atom, at kT/h over the highest in free energy of the top and the two states, with no tunnelling or count of equivalent paths. Only that atom vibrates, harmonically and as in rev-vdW-DF2, with modes under 50 cm⁻¹ raised to that. At a top it has the two modes across its own motion.", "°C": [200, 300, 400], "from the face to the shallow state": {"route": "PET-MAD's route has 2 saddles, of which DFT tried the highest 1. DFT tried the tops of 3 routes.", "inward": {"barrier_eV": {"rev-vdW-DF2": 1.6, "RPBE": 1.56, "BEEF-vdW": 1.58, "r²SCAN+rVV10": 1.65, "range": "0.09 eV, 6% of their mean size"}, "rev-vdW-DF2_zero_point_change_to_the_top_eV": -0.02, "rev-vdW-DF2_prefactor_at_300_°C_per_s": "7.5e+12", "log10_rate_constant_per_s": {"rev-vdW-DF2": [-4.0, -1.0, 1.1], "RPBE": [-3.5, -0.6, 1.4], "BEEF-vdW": [-3.7, -0.8, 1.3], "r²SCAN+rVV10": [-4.5, -1.4, 0.7], "range": [1.0, 0.8, 0.7]}}, "outward": {"barrier_eV": {"rev-vdW-DF2": 0.52, "RPBE": 0.55, "BEEF-vdW": 0.57, "r²SCAN+rVV10": 0.71, "range": "0.19 eV, 32% of their mean size"}, "rev-vdW-DF2_zero_point_change_to_the_top_eV": -0.04, "rev-vdW-DF2_prefactor_at_300_°C_per_s": "9.6e+12", "log10_rate_constant_per_s": {"rev-vdW-DF2": [7.8, 8.8, 9.4], "RPBE": [7.6, 8.6, 9.3], "BEEF-vdW": [7.4, 8.4, 9.1], "r²SCAN+rVV10": [5.9, 7.2, 8.1], "range": [1.9, 1.6, 1.3]}}, "top_in_rev-vdW-DF2": {"depth_Å": -0.69, "height_over_the_clean_face's_outermost_atoms_Å": 0.1, "nearest_neighbours_Å": {"Si": [1.8], "Ta": [1.98]}, "nearest_other_guest_Å": 2.46, "bader_charge_e": -1.33, "largest_move_of_a_film_atom_Å": 1.08, "strain_energy_of_the_film_without_its_guests_on_the_structures_mesh_eV": 3.22, "wavenumbers_cm-1": "289 595", "it_and_its_neighbours_Å": "O 0.00 0.00 0.10; Si -1.77 -0.04 0.41; Ta -0.03 1.42 -1.28; O -0.14 2.95 0.30; O -3.39 -0.04 -0.24; O -1.93 1.35 1.30; O -1.68 -1.60 0.91"}, "minima_on_its_two_sides_in_rev-vdW-DF2": {"outer": {"is": "on the face", "depth_Å": -0.61, "eV_against_the_top_on_the_structures_mesh": -1.58}, "inner": {"is": "with one of the film's atoms moved by over 1.5 Å", "depth_Å": -0.38, "eV_against_the_top_on_the_structures_mesh": -0.38}}}, "from the shallow state to the deep state": {"route": "PET-MAD's route has 5 saddles, of which DFT tried the highest 2. DFT tried the tops of 3 routes.", "inward": {"no_single_barrier_or_rate": "In rev-vdW-DF2 on the structures' mesh, the route passes a minimum 1.10 eV under this state, at a depth of -0.6 Å, from which it has to climb 3.31 eV. That minimum would hold the atom, and the top's height wouldn't give the time that this way takes.", "top_over_this_state_eV": {"rev-vdW-DF2": 2.22, "RPBE": 2.31, "BEEF-vdW": 2.46, "r²SCAN+rVV10": 2.6, "range": "0.38 eV, 16% of their mean size"}}, "outward": {"no_single_barrier_or_rate": "In rev-vdW-DF2 on the structures' mesh, the route passes a minimum 3.04 eV under this state, at a depth of -0.6 Å, from which it has to climb 1.58 eV. That minimum would hold the atom, and the top's height wouldn't give the time that this way takes.", "top_over_this_state_eV": {"rev-vdW-DF2": 0.28, "RPBE": 0.26, "BEEF-vdW": 0.32, "r²SCAN+rVV10": 0.4, "range": "0.14 eV, 44% of their mean size"}}, "top_in_rev-vdW-DF2": {"depth_Å": 1.9, "height_over_the_clean_face's_outermost_atoms_Å": -2.35, "nearest_neighbours_Å": {"Si": [1.68], "Ta": [1.97, 2.05]}, "nearest_other_guest_Å": 3.8, "bader_charge_e": -1.44, "largest_move_of_a_film_atom_Å": 0.95, "strain_energy_of_the_film_without_its_guests_on_the_structures_mesh_eV": 4.25, "wavenumbers_cm-1": "534 729", "it_and_its_neighbours_Å": "O 0.00 0.00 -2.35; Si -0.82 1.43 -2.03; Ta -0.52 -1.58 -3.39; Ta 1.90 -0.10 -1.58; O 0.57 4.70 0.44; O -2.90 1.68 -0.03; O -1.46 3.35 1.52; O -0.81 0.64 1.31"}, "minima_on_its_two_sides_in_rev-vdW-DF2": {"outer": {"is": "shallow", "depth_Å": 1.11, "eV_against_the_top_on_the_structures_mesh": -1.81}, "inner": {"is": "deep", "depth_Å": 2.44, "eV_against_the_top_on_the_structures_mesh": -0.27}}}}, "run_times": ["rev-vdW-DF2 single points on a crystal at several volumes in VASP (9 atoms): 716 s on 16 vCPUs (AMD EPYC).", "RPBE single points on a crystal at several volumes in VASP (9 atoms): 119 s on 16 vCPUs (AMD EPYC).", "BEEF-vdW single points on a crystal at several volumes in VASP (9 atoms): 758 s on 16 vCPUs (AMD EPYC).", "r²SCAN+rVV10 single points on a crystal at several volumes in VASP (9 atoms): 454 s on 16 vCPUs (AMD EPYC).", "a search with the learned potential PET-MAD, 13 runs (76 to 81 atoms): 24 to 8,384 s each on 16 vCPUs (AMD EPYC, Intel Xeon).", "rev-vdW-DF2 relaxation of a slab in VASP, with the learned potential PET-MAD choosing the steps, 26 runs (76 to 81 atoms): 342 to 1,511 s each on 16 vCPUs (AMD EPYC, Intel Xeon).", "rev-vdW-DF2 single point on a slab in VASP, with Bader's charges by critic2, 10 runs (76 to 81 atoms): 474 to 869 s each on 16 vCPUs (AMD EPYC, Intel Xeon).", "RPBE, BEEF-vdW and r²SCAN+rVV10 single points on a slab in VASP, 6 runs (76 to 81 atoms): 1,916 to 4,042 s each on 16 vCPUs (AMD EPYC, Intel Xeon).", "rev-vdW-DF2 test for spin in VASP (76 atoms): 762 s on 16 vCPUs (Intel Xeon).", "rev-vdW-DF2 test for spin, force constants of a guest, and single point without it in VASP, 6 runs (81 atoms): 1,198 to 1,642 s each on 16 vCPUs (AMD EPYC, Intel Xeon).", "rev-vdW-DF2 search for a saddle in VASP, with the learned potential PET-MAD choosing the steps, 7 runs (81 atoms): 792 to 2,459 s each on 16 vCPUs (AMD EPYC).", "rev-vdW-DF2 relaxations from a saddle's two sides in VASP, with the learned potential PET-MAD choosing the steps, 2 runs (81 atoms): 1,285 to 2,097 s each on 16 vCPUs (AMD EPYC, Intel Xeon).", "rev-vdW-DF2 band between two minima in VASP, with the learned potential PET-MAD choosing the steps, 2 runs (81 atoms): 6,531 to 8,837 s each on 32 vCPUs (AMD EPYC).", "rev-vdW-DF2 relaxation of a molecule, and its single points in four functionals, in VASP, 2 runs (2 to 3 atoms): 132 to 209 s each on 16 vCPUs (AMD EPYC)."]}